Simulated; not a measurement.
{"formula": "YBO2Se", "space_group": "Cmc2_1", "property": "point defect", "of": {"defect": "Y vacancy"}, "method": {"name": "r²SCAN supercell at one k-point, searched from several starting structures in PBEsol, corrected for its size, and set against HSE06's band edges", "program": "VASP 6.6.1, with our DFT code for the band edges and the permittivity, and pydefect 0.10.1 for the correction", "known_error": "This sort of defect wasn't checked systematically, but donors' levels deeper than 0.1 eV were 0.4 eV from measured ones on average, and anion vacancies' 0.6 eV, and localised holes were up to 0.8 eV too deep; formation energies were 0.5 eV off for Schottky and Frenkel pairs, nearly all in halides, and a like calculation of neutral oxygen vacancies was 0.8 eV off."}, "notes": ["Charges from +3 to −3 were calculated, in a supercell of 50 atoms whose images lie 9.7 Å apart. There, at one mean-value k-point, away from Γ, VASP relaxed 49 defect structures with PBEsol, and then, with r²SCAN, the best at each charge that the defect held. A relaxation stops, often at its first step in the second functional, once it is predicted to gain under 4 meV more in the first or 8 meV in the second, and that gain is counted. One that runs out of steps may have up to 50 meV left. The size correction (after Kumagai and Oba) uses a static permittivity of 6.2 to 11.4 by axis.", "The remaining notes are on the crystal's structure and ground state.", "The gap in r²SCAN is typically 20 to 30% too narrow, by our tests."], "caution": "Some of these results are doubtful; see the notes after them.", "values": {"host_band_gap_eV": 3.28, "stable_charges": [1, -2, -3], "transition_levels": [{"charges": "+1/-2", "above_valence_band_eV": null, "below_conduction_band_eV": null}, {"charges": "-2/-3", "above_valence_band_eV": 1.88, "below_conduction_band_eV": 1.4, "kind": "hole localised at the defect"}], "formation_energy_with_fermi_level_at_valence_band_top_eV": {"+1": 2.9, "0": 4.4, "-1": 4.97, "-2": 5.71, "-3": 7.59}, "formation_energy_with_fermi_level_in_mid_gap_eV": 2.43, "growth_for_these_energies": {"favours_the_defect": "most", "chemical_potentials_from_elements_at_0_K_eV": {"Y": -5.51}, "in_equilibrium_with": ["elemental Se", "solid YB₃O₆ (structure by analogy)"]}, "opposite_growth": {"chemical_potentials_from_elements_at_0_K_eV": {"Y": -4.25}, "in_equilibrium_with": ["solid Y₂Se₃ from the Materials Project", "solid B₆O from the Materials Project", "solid YBO₃ from the Materials Project"], "adds_to_formation_energy_eV": 1.27}, "unpaired_electrons": {"+1": 0, "-2": 1, "-3": 0}, "capture_of_a_carrier": {"charge_before": -2, "captures": "electron", "zero_phonon_line_eV": 1.4, "relaxation_energy_eV": 0.66, "mean_phonon_energy_meV": 35, "huang_rhys_factor": 19.1, "classical_barrier_to_nonradiative_capture_eV": 0.21, "emission_peak_if_radiative_eV": 0.74, "emission_width_at_300_K_eV": 0.47}}, "structure": {"cell": {"a": 5.635, "b": 16.49, "c": 4.18}, "sites": [["Y", "4a", 0, 0.1805, 0], ["B", "4a", 0, 0.0403, 0.4118], ["O", "4a", 0, 0.0315, 0.0808], ["O", "4a", 0, 0.116, 0.5155], ["Se", "4a", 0, 0.31, 0.5076]], "relaxed_in": "r²SCAN", "starting_structure": "a calculated one from the Open Quantum Materials Database"}, "ground_state": {"method": "r²SCAN", "program": "our DFT code", "energy_above_hull_meV_per_atom": 0, "magnetic_order": "none"}, "notes_on_the_results": {"notes": ["Aligned by the mean electrostatic potential, HSE06's valence-band top lies 0.30 eV below r²SCAN's, and its conduction-band bottom 0.21 eV above r²SCAN's, whose gap is 2.78 eV with the supercell's settings. Unless it is said below, a deep level stays put while those edges move, so its depth changes by that edge's shift.", "The level (+1/−2) isn't settled, since if the localised hole comes out too deep, it comes out too near the valence band. The crossing (+1/−3) doesn't depend on that, and lies 1.17 eV above the valence-band top. At the level (−2/−3) the hole is localised on a single Se (one with 3 Y neighbours). Its energy is taken from the orbital that it empties, in the distorted cell with that orbital filled, since r²SCAN would spread it out, and moves with the valence-band top from r²SCAN to HSE06.", "At a charge of −3, its 3 nearest O (at first 2.29 to 2.48 Å away) move about 0.1 Å outwards. At a charge of +1, one Se atom nearby moves 2.4 Å, into the empty site, and then has 2 Se at 2.41 Å and 2 O at 2.81 to 2.89 Å. At a charge of −2 the defect has the localised hole. 73% of its orbital is on one Se. The Se's 3 bonds to Y, of 2.76 to 2.93 Å, lengthen by between 0.07 and 0.17 Å.", "At a charge of −1 it or the atoms near it can rearrange, but the best such structure that was found misses being stable by 0.20 eV where it comes nearest: one Se atom nearby moves 1.1 Å away from the site, and then has 1 Se at 2.42 Å, while one other Se atom moves 0.9 Å.", "At a charge of −2 the defect can capture an electron from the conduction-band bottom, which frees 1.40 eV. The atoms then move, by 2.9 amu^½ Å in mass-weighted distance, and give 0.66 eV to phonons, so the emission peaks at 0.74 eV. Of that relaxation, 0.29 eV is the correction for the cell's size, mostly for the ions' polarisation beyond it. The motion and its forces are only those within the cell. By the forces that set off that motion, the phonons' mean energy is 35 meV, and so the Huang–Rhys factor is 19. That makes the band 0.36 eV wide at half its height in the cold, and 0.47 eV at 300 K. The two states' parabolas cross 0.21 eV up, which is the classical barrier to capture without light. Any error in HSE06's gap passes into these energies. Stiff modes rule the phonons' mean energy, so the Huang–Rhys factor is a lower bound. In our tests in GaN, this method's emission peaks were 0.15 to 0.9 eV too low.", "At a charge of +1 at least one starting structure didn't settle, or rearranged the whole cell, and is left out. At a charge of −1 or above, the vacancy's holes can bond the anions around it in many ways. So further starting structures brought those anions together, or moved one towards the empty site. The most promising new structures, if any, were also relaxed in r²SCAN, and count where it finds them clearly lower. A still lower one isn't ruled out.", "These further numbers aren't settled. States at a charge of +3 and +2 aren't counted, since this method can't put a further, loosely held hole on the same footing as the trapped first one. If they are counted, then by r²SCAN's own states, at +3, +2, +1, 0, −1, −2 and −3, without the trapped one, (+3/+2) lies 0.05 eV above the valence-band top, and (+2/+1) lies 0.11 eV above the valence-band top.", "These numbers aren't settled, and are only for information. Counted from the valence-band top, the runs put the level (+1/−2) at 0.94 eV.", "O₂ is taken as no richer than at 1000 K and 1 bar, and all else is at 0 K. With the Fermi level less than 0.75 eV below the conduction-band bottom its energy is below zero, so it would form until it had pushed the Fermi level back.", "The size correction reaches 2.5 eV, so the energy at a charge of −3 is less sure. At a charge of +1 it has in effect become Se on Y's site beside a vacancy of Se. No barrier to that change was calculated, so a plain vacancy may persist, with other levels. Only the nearest neighbours are listed, so longer bonds may be left out. HSE06 often makes so wide a gap too narrow, by a few tenths of an eV or, in the widest, by over 2 eV, so levels may lie further from one edge or both than is given, and one just inside the true gap may be missed. The edges' error also passes into the formation energies of charged states, and of those with a shallow or localised carrier."]}, "run_times": {"this_property": ["Our DFT code, r²SCAN single point (10 atoms, 48 k-points): 8 s on 4 vCPUs (AMD EPYC).", "Our DFT code, HSE06 single point with band energies (10 atoms, 48 k-points, bands at 2 k-points): 8.1 min on 16 vCPUs (AMD EPYC).", "Our DFT code, r²SCAN single point with band energies (10 atoms, 105 k-points, bands at 4 k-points): 11 s on 4 vCPUs (AMD EPYC).", "Our DFT code, r²SCAN DFPT Γ-point phonons, permittivity and Born charges with their ground state (10 atoms, 48 k-points, further k-points of its own for the field's response): 30 s on 16 vCPUs (AMD EPYC).", "pydefect, finite-size charge corrections, 73 runs: 2 to 6 s each on 4 vCPUs, summing to 3.4 min.", "Its runs, timed or not, include those on the perfect crystal, and any on an element, but not those behind its hull of competing phases."]}}